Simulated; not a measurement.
{"material": "amorphous Hf₇₄Al₂₆ oxynitride with 34% N", "family": "amorphous high-κ oxides", "design": {"base": "Hf", "second": "Al", "second_percent": 26, "third": null, "third_percent": 0, "fourth": null, "fourth_percent": 0, "nitrogen": 34}, "nominal_atomic_percent": {"Al": 10.01, "Hf": 28.48, "N": 20.91, "O": 40.6}, "method": "One cell of this glass, which learned potentials quenched from the melt and DFT then relaxed. One cell's values scatter about the glass's. Springs kept the hot anions from pairing. So fast a quench leaves more disorder than a real glass has, and the composition may really crystallise or unmix. VASP then calculated the cells in r²SCAN+rVV10 at one k-point, without spin. A cell counts as relaxed if no force is over 0.15 eV/Å. A learned potential proposes how the ions follow a strain or a field, and directions in which it slides are pinned. That can leave one cell's modulus a fifth too high. The moduli are Voigt's averages, an upper bound. Neighbours are counted within 1.32 times the cation's usual distance to its three nearest anions, and their means are over the cations. The mean bond length averages each kind of bond's median. The formation energy is from the elements' crystals and molecules, whose runs had their own cutoff and k-meshes, with no correction. The electrons' responses are plain r²SCAN's. The spectrum is of independent electrons on a finer mesh, with the empty bands raised by HSE06's shift. Tauc's line is fitted where α is 30,000 to 200,000 per cm, and no gap is given where it ends well below the cells' lowest transitions. The index is at 633 nm, from ε∞ in a finite field, with that spectrum's dispersion.", "check_against_measurements": {"summary": "Against measurements on dense films and bulk glasses of oxides and oxynitrides, this method's mean error, and its root-mean-square error in a change, were: density 1% low and 5% (45 cases); Young's modulus 18% low and 21% (29 cases); index 1% high and 3% (34 cases); dielectric constant κ 3% low and 37% (76 cases); Tauc gap 13% low and 23% (31 cases, and 1 with no value). Over amorphous materials of all sorts, they were 1% high and 2% for 50 bond lengths, and 1% high and 13% for 53 coordination numbers. No formation energy or thermal conductivity was compared.", "properties": {"density": {"bar": "met", "least_change_taken_as_resolved": "12%"}, "Young's modulus": {"bar": "missed, with an error in a change of 21% (23% among films), against a bar of 11% and 64% for predicting no change", "least_change_taken_as_resolved": "26%"}, "refractive index": {"bar": "missed, with an error in a change of 4.1% among films, against a bar of 3.5% and 19% for predicting no change", "least_change_taken_as_resolved": "7%"}, "dielectric constant κ": {"bar": "missed, with an error in a change of 37% (45% among films), against a bar of 15% and 90% for predicting no change", "least_change_taken_as_resolved": "57%"}, "Tauc gap": {"bar": "missed, with an error in a change of 23%, against a bar of 9% and 39% for predicting no change", "least_change_taken_as_resolved": "26%"}, "mean bond length": {"bar": "missed, with an error in a change of 2.7% among films, against a bar of 2% and 22% for predicting no change", "least_change_taken_as_resolved": "4%"}, "mean coordination number": {"bar": "missed, with an error in a change of 13% (15% among films), against a bar of 10% and 69% for predicting no change", "least_change_taken_as_resolved": "17%"}}}, "atoms_in_the_cell": {"Al": 10, "Hf": 28, "N": 20, "O": 41}, "density_g_per_cm3": 8.627, "youngs_modulus_gpa": 156.931, "mean_coordination": 5.526, "mean_bond_length_angstrom": 2.065, "formation_energy_ev_per_atom": -2.923, "bulk_modulus_gpa": 146.158, "shear_modulus_gpa": 59.396, "failures": [], "structure_from_the_learned_potential": {"cubic_cell_side_angstrom": 10.601, "positions_angstrom": {"Al": [[5.007, 8.977, 1.634], [7.903, 8.142, 8.45], [0.779, 3.444, 1.132], [10.154, 5.817, 8.184], [6.003, 1.463, 7.771], [4.925, 1.271, 2.392], [10.072, 8.478, 10.024], [1.143, 1.861, 3.488], [9.079, 1.198, 6.526], [10.441, 0.733, 1.336]], "Hf": [[3.173, 2.369, 10.073], [8.37, 8.477, 2.14], [3.692, 4.227, 2.5], [2.316, 5.123, 6.534], [7.443, 9.675, 5.53], [5.658, 6.682, 0.291], [9.526, 2.583, 9.129], [7.46, 0.22, 0.046], [9.353, 7.144, 5.034], [6.425, 3.338, 0.549], [1.809, 8.328, 7.103], [0.847, 9.539, 4.174], [0.548, 6.822, 2.281], [7.962, 4.294, 6.12], [5.634, 4.595, 8.393], [2.375, 1.563, 6.627], [3.336, 7.328, 3.846], [9.283, 4.244, 3.149], [2.34, 9.365, 1.071], [1.096, 0.223, 9.096], [5.308, 7.209, 6.925], [8.717, 5.697, 0.362], [2.422, 6.027, 9.899], [6.261, 6.281, 3.448], [8.26, 1.261, 3.345], [4.608, 3.351, 5.499], [4.526, 10.544, 5.063], [4.162, 9.663, 8.981]], "N": [[9.669, 7.519, 0.902], [4.082, 8.537, 0.077], [1.942, 8.395, 2.834], [5.096, 4.558, 3.916], [4.846, 7.37, 2.389], [10.01, 8.264, 3.406], [8.797, 10.598, 1.678], [0.325, 1.98, 0.009], [2.922, 0.364, 10.228], [6.885, 5.065, 9.958], [4.451, 1.363, 6.569], [9.097, 0.238, 4.931], [2.543, 3.359, 5.573], [10.361, 4.926, 1.463], [1.369, 6.077, 8.173], [2.431, 10.251, 7.622], [7.32, 6.655, 1.637], [10.062, 2.326, 2.826], [7.741, 2.14, 9.894], [4.26, 5.111, 6.871]], "O": [[10.487, 5.728, 3.996], [10.179, 0.914, 7.921], [7.848, 4.024, 1.735], [2.467, 5.778, 2.787], [4.11, 10.307, 2.318], [2.231, 4.164, 0.131], [6.227, 7.802, 8.839], [9.141, 2.924, 7.021], [7.562, 8.065, 4.117], [8.165, 8.18, 6.708], [7.429, 0.651, 6.981], [9.57, 5.593, 6.559], [4.359, 2.517, 1.238], [5.794, 0.235, 9.131], [9.742, 4.54, 9.317], [9.16, 7.019, 9.049], [2.935, 9.255, 5.031], [8.007, 3.002, 4.487], [6.579, 1.494, 1.78], [6.349, 0.073, 4.1], [4.974, 2.817, 9.229], [1.989, 3.0, 2.453], [6.33, 3.168, 6.959], [4.325, 5.812, 9.47], [1.186, 0.316, 2.488], [5.028, 4.92, 1.172], [1.972, 2.349, 8.407], [2.302, 6.788, 5.563], [0.571, 8.803, 8.658], [5.135, 7.162, 4.974], [0.245, 8.453, 5.845], [5.541, 9.323, 6.388], [4.331, 1.802, 3.948], [6.607, 9.267, 1.091], [1.633, 7.417, 0.424], [0.447, 9.869, 0.258], [3.672, 7.907, 7.869], [8.006, 5.534, 4.447], [1.311, 0.924, 4.989], [6.812, 5.73, 7.086], [8.539, 9.45, 9.52]]}}, "structure_relaxed_by_dft": {"cubic_cell_side_angstrom": 10.609, "positions_angstrom": {"Al": [[5.007, 8.994, 1.634], [7.915, 8.161, 8.457], [0.78, 3.458, 1.099], [10.157, 5.83, 8.195], [5.996, 1.454, 7.752], [4.933, 1.273, 2.394], [10.088, 8.496, 10.032], [1.146, 1.855, 3.472], [9.085, 1.191, 6.529], [10.448, 0.748, 1.34]], "Hf": [[3.176, 2.364, 10.106], [8.378, 8.495, 2.137], [3.689, 4.206, 2.52], [2.298, 5.112, 6.541], [7.43, 9.673, 5.545], [5.653, 6.699, 0.308], [9.527, 2.591, 9.127], [7.465, 0.231, 0.046], [9.362, 7.154, 5.048], [6.415, 3.361, 0.581], [1.822, 8.342, 7.103], [0.826, 9.553, 4.18], [0.55, 6.822, 2.288], [7.964, 4.301, 6.129], [5.641, 4.587, 8.422], [2.376, 1.558, 6.63], [3.346, 7.328, 3.845], [9.3, 4.23, 3.149], [2.325, 9.367, 1.087], [1.093, 0.228, 9.108], [5.3, 7.184, 6.94], [8.727, 5.716, 0.359], [2.442, 6.05, 9.907], [6.281, 6.284, 3.46], [8.252, 1.251, 3.36], [4.619, 3.366, 5.517], [4.52, 10.55, 5.036], [4.185, 9.658, 8.982]], "N": [[9.677, 7.532, 0.903], [4.08, 8.528, 0.082], [1.932, 8.396, 2.846], [5.105, 4.571, 3.92], [4.866, 7.387, 2.402], [10.019, 8.245, 3.414], [8.81, 10.598, 1.682], [0.334, 1.976, 10.6], [2.936, 0.354, 10.236], [6.887, 5.079, 9.977], [4.459, 1.364, 6.555], [9.104, 0.21, 4.936], [2.559, 3.359, 5.54], [10.363, 4.926, 1.456], [1.37, 6.094, 8.188], [2.447, 10.267, 7.627], [7.332, 6.668, 1.642], [10.064, 2.304, 2.822], [7.748, 2.162, 9.922], [4.254, 5.113, 6.878]], "O": [[10.488, 5.717, 4.002], [10.193, 0.921, 7.924], [7.827, 4.052, 1.772], [2.482, 5.78, 2.784], [4.121, 10.313, 2.35], [2.229, 4.183, 0.113], [6.227, 7.838, 8.822], [9.14, 2.921, 7.019], [7.574, 8.077, 4.132], [8.174, 8.183, 6.713], [7.433, 0.652, 6.982], [9.572, 5.592, 6.571], [4.372, 2.518, 1.245], [5.812, 0.243, 9.135], [9.734, 4.543, 9.313], [9.169, 7.035, 9.059], [2.926, 9.263, 5.041], [8.024, 2.991, 4.495], [6.587, 1.488, 1.782], [6.364, 0.072, 4.096], [4.968, 2.823, 9.25], [1.98, 2.99, 2.419], [6.339, 3.163, 6.976], [4.35, 5.833, 9.462], [1.194, 0.308, 2.477], [4.997, 4.934, 1.178], [2.015, 2.36, 8.41], [2.319, 6.783, 5.567], [0.598, 8.808, 8.676], [5.143, 7.167, 4.984], [0.25, 8.44, 5.849], [5.525, 9.344, 6.378], [4.351, 1.829, 3.942], [6.601, 9.274, 1.07], [1.627, 7.419, 0.425], [0.444, 9.883, 0.261], [3.669, 7.904, 7.888], [8.012, 5.531, 4.458], [1.314, 0.93, 4.978], [6.81, 5.725, 7.095], [8.556, 9.467, 9.529]]}}, "run_times": ["melt and quench on the learned potential PET-MAD-S 1.6 (with VASP's single points, to correct its pressure), 6 runs (96 to 104 atoms): 4,145 to 5,293 s each on 4 vCPUs (Intel Xeon).", "r²SCAN+rVV10 relaxation in VASP, 6 runs (96 to 104 atoms): 239 to 646 s each on 16 vCPUs (AMD EPYC, Intel Xeon).", "r²SCAN response to a field in VASP, 4 runs (96 to 104 atoms): 720 to 953 s each on 16 vCPUs (Intel Xeon).", "r²SCAN+rVV10 force constants in VASP, 4 runs (96 to 104 atoms): 452 to 934 s each on 16 vCPUs (Intel Xeon).", "r²SCAN+rVV10 elastic constants in VASP, 6 runs (96 to 104 atoms): 806 to 1,087 s each on 16 vCPUs (AMD EPYC, Intel Xeon).", "HSE06 levels in VASP, 4 runs (96 to 104 atoms): 183 to 299 s each on 16 vCPUs (AMD EPYC, Intel Xeon).", "r²SCAN optical spectrum in VASP, 4 runs (96 to 104 atoms): 418 to 773 s each on 16 vCPUs (AMD EPYC, Intel Xeon)."]}